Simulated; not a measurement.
{"what": "Modifying a surface, as before an etch: added HBr, on bare Si(100), with buckled dimers (p(2×2))", "coverage": "1 HBr molecule in the cell, which is 0.8 per nm², or 1/8 for each (1×1) cell of the unreconstructed face", "series": "The coverage changes, through 1, 2, 4, 6 and 8 in the cell.", "method": "Plane-wave PAW DFT in our DFT code, with a smooth cutoff centred on 570 eV, a Γ-centred 3×3 mesh, a dipole correction, and Gaussian smearing of 0.02 eV, extrapolated to zero. Slabs and gases were relaxed in r²SCAN+rVV10. RPBE, rev-vdW-DF2 and HSE06 are single points on the r²SCAN+rVV10 structures and lattice, and of those only rev-vdW-DF2 has dispersion. The cell keeps the untreated lattice, so a modified layer can be strained. Energies have no zero-point, thermal or spin–orbit terms, and none is a barrier. Each slab's energy had a search for lower electronic states, spin-polarised ones included (a lighter one in HSE06). Each gas is the lowest of a few shapes, in each functional's own lowest spin, which needn't be the measured ground state.", "starting_surface": "H₁₆Si₅₆, over 118.2 Å². The slab was cut from the bulk crystal, with 7 atomic layers and an H-capped back. The lowest 2 layers and their H are held. The p(2×2) buckling stands in for the real face's closely related c(4×2).", "search": "Basin hopping with short anneals, on the learned potentials PET-MAD-XS and PET-MAD-S (1.6), which have no spin, tried 4,109 structures, with the added atoms on the surface, in its bonds and beneath it. The lowest structures on like materials and with other added elements were also tried here, first on a learned potential. The surface's own atoms could move, but none was added or lost. A structure didn't count if a molecule had come off (but for a hydride that hydrogen bonds hold), if two like added atoms had bonded, if one lay among the held atoms, or if it stood over 6 Å above the starting top. DFT calculated 13 of them and relaxed 5, with PET-MAD-S choosing the optimiser's steps. The lowest in this cell needn't be the real surface's form, nor one that it can reach.", "known_errors": "This kind's check against measurements passed for structures, and missed for energies and levels. In r²SCAN+rVV10, 25 bond lengths of adatoms on metals, Si and Ge were off by a mean 1.3% (0.03 Å), and the commonest site was right in all 30 layers, though for I on Ni(100) the lowest structure was a rebuilt one, and not the measured overlayer. It overbound H, O, Cl and I on metals by a mean 12% of the bond to the free atom (0.41 eV in 14 cases, against a mark of 8%), and by 28% in the four with a halogen. On those 14, rev-vdW-DF2 erred by 12% and RPBE by 5%. They take the lowest calculated coverage, which can be below the measured one. In r²SCAN+rVV10, eight changes of a work function, ionisation energy or electron affinity were off by a mean 38% (0.51 eV, against a mark of 25%), and 11 of 12 measured signs were right. The largest error was 87% (2.6 eV), for O on diamond, where the search found a rebuilt layer that the real surface needn't have. No binding energy was checked on a semiconductor. Against nine measured enthalpies of reactions among main-group gases, the bare electronic energies were off by a mean 2% (0.16 eV) in r²SCAN+rVV10, 8% in RPBE, 5% in rev-vdW-DF2 and 2% in HSE06. Against four of tungsten's fluorides, which also lack spin–orbit coupling, r²SCAN+rVV10 overbound by a mean 7% (0.9 eV). Removal energies haven't been checked against measurements, and aren't etch rates. They can jump by several eV between coverages, with how well the hole heals. Of about 1,600 whose remaining atoms another calculation also reached, a fifth were over 10% lower with the rest in its lowest known form. RPBE's removal energies can be far below the others'. In one test each on Si, TiN and HfO₂, relaxing the slabs in RPBE at its own volume raised them by 1, 5 and 19% (up to 0.65 eV), which closed under a fifth of that difference. A second search, twice as hard and from another seed, ended over 0.05 eV a cell above or below the first in 3 of 78 plain overlayers, and in 33 of 76 rebuilt layers. Those 33 differed by a median 3% of the mean reaction energy (0.04 eV), and four by over 10%. On the same structures and one k-point, VASP differed from our DFT code by a mean 0.7% in both 173 reaction energies (0.01 eV) and 100 removal energies (0.03 eV).", "lowest_structure_in_r²SCAN+rVV10": "The added atoms lie on the surface, and break none of its back bonds. Still whole: 0 of the 1 HBr.", "reaction_energies_eV (negative is downhill)": [{"reaction": "HBr(g) → HBr(surface, split or whole)", "mean_from_the_starting_surface": {"r²SCAN+rVV10": -3.0, "RPBE": -2.37, "rev-vdW-DF2": -2.73, "HSE06": -2.82}, "methods_on_its_sign": "they agree"}], "taking_off_an_atom": {"about": "The energy to take one atom of the surface into the gas, alone or with ligands from within 5 Å. PET-MAD-S ranked up to 12 unlike atoms that have enough within that reach, mostly with only their own and the nearest others, and DFT relaxed what the easiest of those left behind. That had no further search, so each value is an upper bound on its reaction's energy in this cell. A lone atom was taken from a modified site. Bonds and moves are net changes, since a like atom can drop into the hole. Only these products were tried.", "from_this_surface": [{"leaves_as": "SiBr(g)", "its_unpaired_electrons_in_r²SCAN+rVV10": 1, "energy_eV": {"r²SCAN+rVV10": 5.85, "RPBE": 4.93, "rev-vdW-DF2": 5.43, "HSE06": 5.75}, "methods_on_the_sign": "they agree", "bonds_cut": {"Si–Si": 3, "Si–Br": 1}, "its_ligands": "It had none of its 1 ligand, and took 1 from other atoms.", "atoms_tried": 5, "largest_move_of_the_rest_Å": 0.45}], "from_the_starting_surface": [{"leaves_as": "Si(g)", "its_unpaired_electrons_in_r²SCAN+rVV10": 2, "energy_eV": {"r²SCAN+rVV10": 6.2, "RPBE": 5.56, "rev-vdW-DF2": 5.83, "HSE06": 6.2}, "methods_on_the_sign": "they agree", "bonds_cut": {"Si–Si": 3}, "atoms_tried": 4, "largest_move_of_the_rest_Å": 0.83}]}, "the_modified_layer": {"about": "All in r²SCAN+rVV10, as means over each group. For the surface's own atoms, two numbers are the values before and after the modification. Bonds are judged by distance. A back bond joins two of the starting surface's atoms, other than H and terminal groups, and counts as broken once it's 25% longer or another atom has gone into it. ICOHP (more negative for a stronger covalent bond, and not a bond energy) and the bond order ICOBI come from our DFT code's own, still provisional projection, and compare only between bonds of the same elements. Bader's charges are left out where their basins are in doubt. Löwdin's depend on the projection, and show only trends.", "added_atoms": [{"atoms": "1 Br, bonded to 1 Si", "height_over_those_Å": 2.09, "Bader_charge_e": -0.7, "Löwdin_charge_e": -0.18, "Br–Si": {"length_Å": 2.246, "ICOHP_eV": -6.18, "ICOBI": 0.9}}, {"atoms": "1 H, bonded to 1 Si", "height_over_those_Å": 1.39, "Bader_charge_e": -0.66, "Löwdin_charge_e": -0.03, "H–Si": {"length_Å": 1.49, "ICOHP_eV": -6.09, "ICOBI": 0.94}}], "lowest_and_highest_added_atom_over_the_starting_top_Å": [1.14, 1.77], "mean_distance_to_the_nearest_like_added_atom_Å": {"H": 10.87, "Br": 10.87}, "the_surface's_atoms": [{"atoms": "1 Si, bonded to 1 Br of the added atoms", "rise_Å": 0.4, "Bader_charge_e": [-0.35, 0.52], "change_of_Löwdin_charge_e": 0.05, "back_bonds_an_atom": {"before": 3.0, "kept": 3.0}, "kept_back_bonds": {"to": "Si", "length_Å": [2.334, 2.375], "ICOHP_eV": [-5.75, -5.27], "ICOBI": [1.018, 0.891]}}, {"atoms": "1 Si, bonded to 1 H of the added atoms", "rise_Å": -0.25, "Bader_charge_e": [0.32, 0.79], "change_of_Löwdin_charge_e": 0.29, "back_bonds_an_atom": {"before": 3.0, "kept": 3.0}, "kept_back_bonds": {"to": "Si", "length_Å": [2.369, 2.375], "ICOHP_eV": [-5.42, -5.32], "ICOBI": [0.983, 0.913]}}], "broken_back_bonds_in_the_cell": 0}, "levels_eV": {"about": "The edges are the highest filled and lowest empty levels on the mesh, from the vacuum over the top face. The whole slab's are often states of its untreated back. They are a thin slab's, which may be surface states, and aren't the bulk's ionisation energy or electron affinity.", "edges": {"r²SCAN+rVV10": {"before": {"whole_slab": [-5.34, -4.99]}, "after": {"whole_slab": [-5.43, -4.87]}}, "HSE06": {"before": {"whole_slab": [-5.5, -4.79]}, "after": {"whole_slab": [-5.61, -4.7]}}}, "rise_of_the_vacuum_level_over_the_held_atoms'_potential": {"r²SCAN+rVV10": 0.06, "RPBE": 0.07, "rev-vdW-DF2": 0.08, "HSE06": 0.08}}, "other_structures": {"others_that_r²SCAN+rVV10_relaxed_to_within_0.01_to_0.2_eV_a_cell": 3, "some_with_other_sites_or_bonds (which needn't be the next lowest)": [{"r²SCAN+rVV10_energy_above_this_one_eV_a_cell": 0.59, "added_atoms": "1 Br bonded to 1 Si; 1 H bonded to 1 Si. Broken bonds of the surface's own: 2. New ones: 2."}]}, "structure": {"about": "Relaxed in r²SCAN+rVV10, in Cartesian Å, and without its 48 deepest atoms.", "cell": [[10.872, 0.0, 0.0], [0.0, 10.872, 0.0], [0.0, 0.0, 29.0]], "added": ["Br 2.84 10.75 12.99", "H 0.18 2.54 12.36"], "others": ["Si 5.89 7.70 11.23", "Si 5.01 3.12 11.20", "Si 10.47 8.59 11.20", "Si 0.55 2.16 10.97", "Si 2.26 0.46 10.90", "Si 7.46 6.13 10.50", "Si 8.87 10.11 10.50", "Si 3.48 4.72 10.50", "Si 6.79 9.36 9.78", "Si 4.23 6.80 9.78", "Si 9.52 6.94 9.77", "Si 6.65 4.07 9.77", "Si 4.05 1.48 9.75", "Si 1.24 9.55 9.75", "Si 1.41 3.97 9.72", "Si 9.61 1.31 9.72", "Si 5.44 10.87 8.52", "Si 2.72 8.15 8.52", "Si 10.87 5.45 8.49", "Si 8.14 2.72 8.49", "Si 8.15 8.15 8.24", "Si 5.44 5.43 8.24", "Si 2.73 2.69 8.22", "Si 0.03 10.86 8.22"]}, "second_code": {"method": "r²SCAN+rVV10 single points on the same structures, in our DFT code and in VASP (600 eV), in eV. Both use one k-point, so they compare the codes and aren't converged values.", "HBr(g) → HBr(surface, split or whole)": {"our DFT code": -2.99, "VASP": -3.0}, "taking off SiBr(g), in a harder way than the one above": {"our DFT code": 6.4, "VASP": 6.44}}, "run_times": ["r²SCAN+rVV10 relaxation of the starting surface in our DFT code, with other functionals' single points (72 atoms): 426 s on 16 vCPUs (AMD EPYC).", "r²SCAN+rVV10 relaxations of a gas in our DFT code, with other functionals' single points, 3 runs (1 to 2 atoms): 320 to 578 s each on 8 vCPUs (AMD EPYC).", "r²SCAN+rVV10 relaxations with the treatment undone, in our DFT code (72 atoms): 180 s on 16 vCPUs (AMD EPYC 9755).", "r²SCAN+rVV10 relaxations of the surfaces that products leave behind, in our DFT code, with other functionals' single points, 3 runs (71 to 72 atoms): 1,005 to 11,765 s each on 16 vCPUs (AMD EPYC, AMD EPYC 9755).", "HSE06 single points in our DFT code, from r²SCAN+rVV10's states, 2 runs (71 to 74 atoms): 38 to 52 s each on one H200.", "basin hopping on the learned potentials PET-MAD-XS and PET-MAD-S (1.6), 2 runs (74 atoms): 555 to 829 s each on 16 vCPUs (AMD EPYC).", "r²SCAN+rVV10 relaxations of a coverage's candidates in our DFT code, with other functionals' single points (74 atoms): 10,800 s on 16 vCPUs (Intel Xeon).", "relaxations with a learned potential, and not DFT, 2 runs (74 atoms): 1 s each on one shared H100.", "HSE06 single points in our DFT code, from r²SCAN+rVV10's states (72 atoms): 44 s on one H100.", "single point with r²SCAN+rVV10 in our DFT code, 3 runs (72 to 74 atoms): 52 to 211 s each on 16 vCPUs (AMD EPYC, Intel Xeon)."]}